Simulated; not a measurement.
{"subject": "Segregation of S in place of Ni to the coincidence interface of NiAl(110) with Si-terminated 3C-SiC(111)", "series": ["Guests in place of Ni at the coincidence interface of NiAl(110) with Si-terminated 3C-SiC(111), in which the guest changes", "S in place of Ni at the interfaces of NiAl (CsCl type), in which the other material or the faces that meet changes"], "method": "Plane-wave PAW r²SCAN, at a cutoff of 480 eV, with no spin–orbit coupling, zero-point energy or entropy. The periodic cell has 232 sites and one guest for every 1.16 nm² of the interface, 8.1 Å from its images. Its size is fixed, and its second interface, whose atoms are held, is 12.2 Å away across the NiAl. The learned potential PET-MAD proposed forms at the interface from 82 starts. r²SCAN relaxed 7 of those forms, mostly the likeliest to be lowest. The perfect crystal, in a cell of 128 sites, was searched likewise. Throughout, the perfect crystal included, the guest replaces one Ni atom. It may prefer another sort of site, which isn't compared here. A guest beside a vacancy wasn't tried, and a large one may lie lower there. Nor was it tried on the sites of the SiC or inside that, where it may lie lower. Relaxations ran to 0.015 eV/Å, looser than the program's default, on 3 k-points with a Gaussian smearing of 0.25 eV. Each energy is a single point on 22 k-points, at a smearing of 0.15 eV, with a search for lower electronic states, extrapolated to no smearing. In those the program solves a few k-points and interpolates to the rest, which isn't its default, and the search's trials take a coarser mesh. The other cells' meshes are about as dense. The other methods are such single points on r²SCAN's lowest structures, scaled to their own volume of NiAl: PBEsol (390 eV, lengths × 0.9993) and RPBE (390 eV, lengths × 1.0186). Neighbours are an element's atoms up to 1.25 times as far as its nearest. A segregation energy is a form's energy less that of the guest's lowest form in the perfect crystal, so a negative one means that the interface binds it. Whether the guest would dissolve or precipitate isn't tested.", "known_errors": "In our tests on 6 cases at interfaces, twice the area moved the lowest segregation energy by 0.04 eV on average (8% of the mean size, and at most 0.11 eV), and the change in the work of separation by 0.07 eV on average (8% of the mean size, and at most 0.18 eV). Harder searches on other potentials found a form over 0.05 eV lower, in the bulk or at the interface, in none of 20 random cases, and on the faces in 4 of 20. None of those tests had a compound wire or SiO2. ", "lab_check": "Too few measurements could be compared to pass or fail our segregation energies at interfaces. Against the only one, a loosely measured enthalpy at Al's interface with Al₂O₃, r²SCAN bound the guest too weakly, by 57% of the measured size.", "clean_interface": {"method": "r²SCAN", "surface_cells_of_wire_and_partner": [10, 14], "angle_between_their_shortest_lattice_vectors_deg": 10.9, "wire_strain_percent": 0, "partner_principal_strains_percent": [1.4, -0.6], "wire_thickness_A": 12.2, "partner_thickness_A": 10.4, "wire_atoms_in_a_full_layer": 20, "wire_atoms_added_at_the_interface": 0, "wires_outer_layers": [{"atoms": 20, "spacing_from_the_partners_first_layer_A": 2.3}], "pairs_across_the_interface": {"Al-C": {"shortest_A": 3.08}, "Al-Si": {"shortest_A": 2.46, "within_2.78_A": {"pairs_per_nm2": 5.2, "mean_A": 2.58}}, "Ni-C": {"shortest_A": 2.21, "within_2.4_A": {"pairs_per_nm2": 0.9, "mean_A": 2.21}}, "Ni-Si": {"shortest_A": 2.33, "within_2.82_A": {"pairs_per_nm2": 11.2, "mean_A": 2.45}}}, "work_of_separation_J_m2": 3.04, "work_of_adhesion_against_a_perfect_face_J_m2": 3.04, "work_of_parting_one_layer_within_the_wire_J_m2": 3.46, "found_by": "learned potentials' searches over translations and the number of the wire's formula units, with the lowest forms relaxed in r²SCAN. The orientation and termination were chosen, and the interface was kept sharp."}, "in_the_perfect_crystal": [{"form": "in place of Ni", "r²SCAN": {"site_without_the_guest": {"neighbours": "8 Al at a mean 2.48 Å and 6 Ni at a mean 2.86 Å", "Voronoi_volume_A3": 11.7}, "guest_to_neighbours_A": {"Al": [2.55, 2.55, 2.55, 2.55, 2.55, 2.55, 2.55, 2.55], "Ni": [2.95, 2.95, 2.95, 2.95, 2.95, 2.95]}, "guest_Voronoi_volume_A3": 12.8, "largest_move_of_the_host_A": 0.09, "guest_Bader_charge_e": -1.79, "guest_Hirshfeld_moment_muB": 0.0}, "PBEsol": {"guest_Hirshfeld_moment_muB": 0.0}, "RPBE": {"guest_Hirshfeld_moment_muB": 0.0}}], "at_the_interface": [{"form": "in place of Ni, 0.7 Å from the plane", "such_places_per_nm2": 0.86, "r²SCAN": {"site_without_the_guest": {"neighbours": "6 Al at a mean 2.50 Å, 1 Si at a mean 2.42 Å, 4 Ni at a mean 2.93 Å and 3 C at a mean 3.54 Å", "Voronoi_volume_A3": 13.3}, "guest_off_that_site_A": 0.99, "guest_to_neighbours_A": {"Si": [2.15], "Al": [2.24, 2.48, 2.66], "Ni": [2.26], "C": [2.95, 3.11, 3.32]}, "guest_Voronoi_volume_A3": 15.1, "largest_move_of_the_host_A": 0.33, "guest_Bader_charge_e": -1.65, "guest_Hirshfeld_moment_muB": 0.0, "segregation_energy_eV": -2.49}, "PBEsol": {"guest_Hirshfeld_moment_muB": 0.0}, "RPBE": {"guest_Hirshfeld_moment_muB": 0.0}}, {"form": "in place of Ni, 0.7 Å from the plane", "such_places_per_nm2": 0.86, "r²SCAN": {"site_without_the_guest": {"neighbours": "6 Al at a mean 2.48 Å, 1 Si at a mean 2.39 Å and 4 Ni at a mean 2.85 Å", "Voronoi_volume_A3": 12.9}, "guest_off_that_site_A": 0.94, "guest_to_neighbours_A": {"Si": [2.12], "Ni": [2.26], "Al": [2.29, 2.37, 2.71]}, "guest_Voronoi_volume_A3": 15.0, "largest_move_of_the_host_A": 0.39, "guest_Bader_charge_e": -1.67, "guest_Hirshfeld_moment_muB": 0.0, "segregation_energy_eV": -2.43}}, {"form": "in place of Ni, 0.7 Å from the plane", "such_places_per_nm2": 0.86, "r²SCAN": {"site_without_the_guest": {"neighbours": "1 Si at a mean 2.33 Å, 6 Al at a mean 2.47 Å and 4 Ni at a mean 2.85 Å", "Voronoi_volume_A3": 12.5}, "guest_off_that_site_A": 0.82, "guest_to_neighbours_A": {"Si": [2.14], "Ni": [2.26], "Al": [2.4, 2.4, 2.69]}, "guest_Voronoi_volume_A3": 15.1, "largest_move_of_the_host_A": 0.37, "guest_Bader_charge_e": -1.62, "guest_Hirshfeld_moment_muB": 0.0, "segregation_energy_eV": -2.21}}, {"form": "in place of Ni, 0.7 Å from the plane", "such_places_per_nm2": 0.86, "r²SCAN": {"site_without_the_guest": {"neighbours": "1 Si at a mean 2.35 Å, 6 Al at a mean 2.47 Å and 4 Ni at a mean 2.89 Å", "Voronoi_volume_A3": 12.8}, "guest_off_that_site_A": 0.79, "guest_to_neighbours_A": {"Si": [2.17], "Al": [2.29, 2.51, 2.67], "Ni": [2.33], "C": [2.96, 3.25, 3.28]}, "guest_Voronoi_volume_A3": 15.1, "largest_move_of_the_host_A": 0.33, "guest_Bader_charge_e": -1.62, "guest_Hirshfeld_moment_muB": 0.0, "segregation_energy_eV": -2.15}}, {"form": "in place of Ni, 0.7 Å from the plane", "such_places_per_nm2": 0.86, "r²SCAN": {"site_without_the_guest": {"neighbours": "6 Al at a mean 2.47 Å, 2 Si at a mean 2.80 Å, 4 Ni at a mean 2.85 Å and 2 C at a mean 3.39 Å", "Voronoi_volume_A3": 12.8}, "guest_off_that_site_A": 1.08, "guest_to_neighbours_A": {"Si": [2.11], "Ni": [2.25], "Al": [2.31, 2.32, 2.73]}, "guest_Voronoi_volume_A3": 14.9, "largest_move_of_the_host_A": 1.02, "guest_Bader_charge_e": -1.69, "guest_Hirshfeld_moment_muB": 0.0, "segregation_energy_eV": -1.97}}, {"form": "in place of Ni, 0.6 Å from the plane", "such_places_per_nm2": 0.86, "r²SCAN": {"site_without_the_guest": {"neighbours": "1 C at a mean 2.21 Å, 3 Si at a mean 2.42 Å, 6 Al at a mean 2.74 Å and 3 Ni at a mean 3.08 Å", "Voronoi_volume_A3": 13.0}, "guest_off_that_site_A": 1.26, "guest_to_neighbours_A": {"Si": [2.12], "Ni": [2.16], "Al": [2.3, 2.34, 2.74], "C": [2.84, 3.17, 3.27]}, "guest_Voronoi_volume_A3": 14.7, "largest_move_of_the_host_A": 0.54, "guest_Bader_charge_e": -1.65, "guest_Hirshfeld_moment_muB": 0.0, "segregation_energy_eV": -1.85}}], "lowest_form": {"segregation_energy_eV": {"r²SCAN": -2.49, "PBEsol": -2.05, "RPBE": -2.16}, "agreement": "The methods agree on the sign. In r²SCAN, PBEsol and RPBE the interface binds the guest. They span 0.44 eV, or 18% of the largest."}, "cohesion": {"method": "The cell is parted between its two materials by 13 Å of vacuum, with a dipole correction, and relaxed. The change in the work of separation is the guest's energy on the faces less that in its lowest form at the interface (Rice and Wang's measure), so a positive one strengthens it and a negative one embrittles it. This is ideal brittle parting, with no plasticity, and it matters only as far as the guest gathers there. r²SCAN relaxed 2 of the potential's forms on the faces. The two materials stay joined at the cell's second interface.", "lab_check": "This sort missed its lab check, of the sign of a guest's effect on adhesion. With the guest in the lowest form that counted on either face, r²SCAN (in some cases r²SCAN+rVV10) had the right sign in 12 of 13 cases where it lowers a measured adhesion, and in 6 of 11 where it raises one (3 of 11 before we found values on oxides' faces unsound, and stopped counting them). With the guest kept on the wire's face those were 9 of 13 and 9 of 11. Most of the measurements are loose, and a bare face can be far more reactive than a real one.", "doubts": ["Some of these results are doubtful; see the notes after them."], "with_the_guest_on_the_face_of_the_wire": {"form": "1.3 Å beyond the outermost plane of the face of NiAl, with one Ni site left empty 2.0 Å away", "r²SCAN": {"site_without_the_guest": {"neighbours": "6 Al at a mean 2.46 Å and 4 Ni at a mean 2.84 Å"}, "guest_off_that_site_A": 2.01, "guest_to_neighbours_A": {"Ni": [2.23], "Al": [2.37, 2.38]}, "largest_move_of_the_host_A": 0.2, "guest_Bader_charge_e": -1.31, "guest_Hirshfeld_moment_muB": 0.0, "change_in_work_function_eV": 0.09, "segregation_energy_eV": -3.56}, "PBEsol": {"guest_Hirshfeld_moment_muB": 0.0}, "RPBE": {"guest_Hirshfeld_moment_muB": 0.0}, "change_in_work_of_separation_eV_per_guest": {"r²SCAN": -1.08, "PBEsol": -1.0, "RPBE": -0.94}, "at_this_coverage": {"r²SCAN": {"J_m2": -0.15, "percent_of_the_clean_work": -4.9}}, "agreement": "The methods agree on the sign. In r²SCAN, PBEsol and RPBE it lowers the work of this parting, which isn't the easiest. They span 0.14 eV, or 13% of the largest."}, "with_the_guest_on_the_face_of_the_other_material": {"form": "1.6 Å beyond the outermost plane of the face of SiC, with one Ni site left empty on the other face", "r²SCAN": {"site_without_the_guest": {"neighbours": "6 Al at a mean 2.46 Å and 4 Ni at a mean 2.84 Å"}, "guest_to_neighbours_A": {"Si": [2.38, 2.4, 2.42], "C": [2.97, 2.97, 2.98]}, "largest_move_of_the_host_A": 0.15, "guest_Bader_charge_e": -1.17, "guest_Hirshfeld_moment_muB": 0.04, "change_in_work_function_eV": -0.81, "segregation_energy_eV": -4.16}, "PBEsol": {"guest_Hirshfeld_moment_muB": 0.06}, "RPBE": {"guest_Hirshfeld_moment_muB": 0.05}, "change_in_work_of_separation_eV_per_guest": {"r²SCAN": -1.67, "PBEsol": -1.94, "RPBE": -1.65}, "at_this_coverage": {"r²SCAN": {"J_m2": -0.23, "percent_of_the_clean_work": -7.6}}, "agreement": "The methods agree on the sign. In r²SCAN, PBEsol and RPBE it lowers the work of separation of the interface. They span 0.29 eV, or 15% of the largest."}, "notes_on_the_results": {"doubts": ["In r²SCAN, PBEsol and RPBE, on the faces, the cell without the guest is magnetic, and the guest can change its moments."]}}, "structure": {"about": "The lowest form at the interface, relaxed in r²SCAN, in Å, from the guest outwards. The interface is normal to z.", "cell": [[0.0, 8.099, 0.0], [-14.318, 0.0, 0.0], [-0.861, 0.556, 22.527]], "atoms": "S 0.00 0.00 0.00; Si 0.17 -0.42 2.10; Al -0.55 -2.06 -0.69; Ni -2.19 0.17 -0.55; Al -0.51 2.36 -0.55; Al -0.52 0.17 -2.60; C 0.53 1.31 2.59; C -1.53 -1.06 2.49; Si -0.83 2.47 1.90; Al 2.53 -1.92 -0.60; C 1.56 -1.61 2.45; Al 2.43 2.22 -0.54; Si -2.85 0.11 1.74; Ni 0.99 -1.91 -2.64; Al 2.41 0.15 -2.48; Si 2.22 1.87 1.89; Ni 0.95 2.25 -2.56; Ni -1.98 -1.81 -2.62; Si -1.84 -2.83 1.82; Ni -1.93 2.18 -2.51; Si 3.27 -0.99 1.79; Ni 3.93 0.05 -0.42; Al -3.45 -1.84 -0.63; Ni 1.07 -3.78 -0.58; Si 1.19 -3.38 1.76; C -2.55 1.86 2.44; Al -3.44 2.23 -0.61; Al -3.42 0.18 -2.61; Ni -2.08 -3.77 -0.44; C 3.59 0.71 2.52; Ni 0.97 0.14 -4.50; Si 0.54 1.31 4.44; C -0.47 -3.91 2.52; Al -0.53 -3.88 -2.58; Si -1.52 -1.04 4.38; Si 1.57 -1.61 4.37; Ni -4.89 0.22 -0.55; Al -0.52 -1.85 -4.58; Ni -1.96 0.17 -4.61; Ni 3.91 -1.90 -2.60; Ni 3.85 2.14 -2.53; C 2.57 3.62 2.48; Al -0.50 2.19 -4.58; C -4.55 -0.49 2.41; C -1.17 0.71 5.01; Al 2.45 -3.90 -2.58; Si -3.93 3.07 1.81; Si -2.54 1.86 4.35; C 1.91 0.13 5.02; C -0.13 -2.17 5.00; C -3.54 -3.35 2.52; Al 2.43 -1.86 -4.58; Al 2.40 2.18 -4.57; Ni 3.99 -3.92 -0.61; C 4.61 -2.19 2.42; Si -4.91 -2.27 1.81; Si 3.60 0.71 4.39; Si 5.27 1.25 1.87; Al 5.37 -1.92 -0.60; Al -3.40 -3.87 -2.54; Al 5.32 2.14 -0.61; Ni -4.84 -1.82 -2.64; Al 5.31 0.13 -2.50; Si -0.47 -3.91 4.39; Ni -4.84 2.17 -2.64; C 0.89 3.05 5.02; Ni 3.85 0.15 -4.53; Si 4.23 -3.93 1.71; Al -3.40 -1.85 -4.64; Ni 0.95 -3.88 -4.55; Al -3.35 2.21 -4.60; C -3.21 -1.60 4.99; Ni -4.80 -3.85 -0.31; Si -5.89 0.68 1.77; Si 2.58 3.61 4.35; Ni -1.96 -3.86 -4.56; Si -4.57 -0.46 4.32; C 2.94 -2.75 4.98; C -2.17 3.60 4.99; Al -6.23 -1.86 -0.60; Si -3.54 -3.35 4.38; C -5.63 2.44 2.41; Al -0.47 0.19 -6.57; C -4.24 1.28 4.94; Al -6.25 2.15 -0.61; Ni 6.65 0.10 0.24; Ni -4.81 0.19 -4.64; Si 4.63 -2.19 4.33; Al -6.26 0.15 -2.55; Si 6.33 -1.63 1.87; C 3.95 2.46 4.97; C 5.62 3.02 2.41; Ni 0.94 -1.86 -6.50; Al 2.37 0.20 -6.57; Ni 0.94 2.23 -6.59; Si -1.16 0.71 6.90; C 4.98 -0.45 4.97; Al 5.31 -3.92 -2.61; C 6.69 0.12 2.44; Ni -1.94 -1.82 -6.62; Ni 3.85 -3.88 -4.60; Si 1.92 0.13 6.92; Si -0.13 -2.16 6.89; Ni -1.92 2.19 -6.62; Al 5.29 -1.85 -4.65; Al 5.23 2.18 -4.62; Al -3.36 0.18 -6.65; Si -5.61 2.44 4.31; Ni 6.73 -1.95 -2.68; Ni 6.71 2.21 -2.67; C 0.21 -0.44 7.56; Si 0.90 3.03 6.89; C -6.62 -2.78 2.46; Al -0.51 -3.88 -6.58; Ni -4.79 -3.90 -4.61; Si 5.64 3.02 4.32; Al -6.16 -3.89 -2.57; Si -3.21 -1.60 6.87; Ni 3.82 -1.85 -6.61; Ni 6.79 -3.98 -0.57; C -0.80 2.46 7.51; Ni 3.80 2.23 -6.62; Si 2.95 -2.75 6.87; Si 6.68 0.13 4.35; Al 2.38 -3.87 -6.57; Al -6.21 -1.85 -4.70; C -2.87 0.14 7.50; C -6.27 -1.03 4.95; C 2.27 1.89 7.50; Si -2.18 3.60 6.88; Al -6.21 2.19 -4.66; Si -7.01 3.61 1.72; Ni 6.68 0.19 -4.58; Si -4.23 1.29 6.84; C -1.82 -2.74 7.50; C -5.25 -3.93 4.96; C 3.28 -1.03 7.52; C 1.24 -3.31 7.49; Si 3.96 2.46 6.86; Al -3.35 -3.87 -6.65; Si -6.62 -2.78 4.34; Al 5.23 0.19 -6.62; C 6.00 -3.34 4.95; Ni -4.79 -1.82 -6.74; Ni -4.78 2.20 -6.65; Si 4.98 -0.45 6.87; Ni 0.91 0.20 -8.64; Al -0.46 -1.85 -8.52; Ni -1.89 0.13 -8.64; Al -0.46 2.19 -8.62; C -3.87 3.02 7.47; Al 2.34 -1.79 -8.50; C -7.30 1.87 4.94; Ni 6.71 -3.90 -4.63; Al -6.25 0.18 -6.67; C -4.91 -2.16 7.47; Al 2.33 2.25 -8.62; C 5.34 1.30 7.44; Al 5.26 -3.85 -6.63; Si -6.27 -1.02 6.84; Ni 3.73 0.26 -8.67; Ni 0.96 -3.84 -8.59; Si 0.22 -0.45 9.48; Al -3.31 -1.86 -8.71; Al -3.32 2.18 -8.64; C -5.93 0.72 7.45; Si -5.24 4.18 6.86; C 4.31 4.20 7.48; Ni 6.68 -1.85 -6.73; Ni 6.67 2.23 -6.64; Ni -1.86 -3.90 -8.68; Si 6.01 -3.33 6.85; Si -0.81 2.46 9.39; Si -2.87 0.14 9.38; Si 2.30 1.91 9.39; Al -6.18 -3.85 -6.68; Ni -4.81 0.18 -8.69; C 6.35 -1.60 7.47; Si -1.85 -2.73 9.39; Si 1.25 -3.33 9.36; Si 3.32 -1.03 9.44; Ni 3.78 -3.79 -8.59; C 0.59 1.33 10.05; Si -7.29 1.88 6.83; C -1.51 -0.99 10.08; Al 5.20 -1.77 -8.68; Al 5.20 2.27 -8.62; C 1.60 -1.62 10.12; C -2.49 1.87 10.02; Si -3.88 3.02 9.38; C 3.67 0.74 9.93; Ni 0.95 -1.82 -10.43; Ni -4.73 -3.87 -8.75; Al -0.49 0.17 -10.75; Si -4.90 -2.16 9.36; C -6.94 3.62 7.45; Ni -1.65 -1.88 -10.54; Si 5.36 1.32 9.33; Al 2.29 0.28 -10.63; C -0.45 4.19 10.03; Al -6.22 2.23 -8.66; Ni -1.87 2.03 -10.55; Al -6.22 -1.82 -8.78; Ni 6.60 0.24 -8.73; C 2.62 3.64 10.01; Ni 0.94 2.23 -10.73; C -4.58 -0.41 10.02; C -3.55 -3.32 9.90; Si -5.93 0.73 9.33; Si 4.34 4.17 9.36; Al -3.37 0.12 -10.69; Ni 3.56 -1.76 -10.51; C 4.69 -2.18 10.05; Al -0.39 -3.94 -10.60; Si 6.38 -1.61 9.37; Ni 3.73 2.44 -10.56; Al 2.37 -3.78 -10.60; Ni 6.68 -3.82 -8.68; C -5.57 2.45 9.96; Ni -4.75 2.12 -10.56; Al 5.07 0.33 -10.67; Al -3.21 -3.96 -10.69; Ni -4.63 -1.91 -10.74; C 5.70 3.04 9.95; C 6.70 0.14 9.97; Si -6.92 3.59 9.36; C -6.58 -2.74 9.96; Al 5.21 -3.71 -10.62; Al -6.32 0.27 -10.69; Ni 6.52 -1.72 -10.72; Ni 6.59 2.35 -10.56; Al -6.17 -3.86 -10.67"}, "run_times": ["relaxations with the learned potential PET-MAD, which propose the guest's sites, 3 runs (128 to 232 atoms): 100 to 897 s each on 16 vCPUs (AMD EPYC, Intel Xeon).", "r²SCAN relaxation, 16 runs (128 to 232 atoms): 86 to 717 s each on 8 vCPUs (AMD EPYC).", "r²SCAN single point, with a search for lower electronic states, in the DFT code, 14 runs (128 to 232 atoms): 30 to 196 s each on one H200.", "PBEsol stresses of the perfect crystal, for its lattice, in the DFT code (2 atoms): 5 s on 16 vCPUs (AMD EPYC).", "PBEsol single point, with a search for lower electronic states, in the DFT code (128 atoms): 79 s on 16 vCPUs (AMD EPYC).", "PBEsol single point, with a search for lower electronic states, in the DFT code, 6 runs (128 to 232 atoms): 18 to 61 s each on one H200.", "RPBE stresses of the perfect crystal, for its lattice, in the DFT code (2 atoms): 7 s on 16 vCPUs (AMD EPYC).", "RPBE single point, with a search for lower electronic states, in the DFT code (128 atoms): 94 s on 16 vCPUs (AMD EPYC).", "RPBE single point, with a search for lower electronic states, in the DFT code, 6 runs (128 to 232 atoms): 18 to 65 s each on one H200.", "r²SCAN single point, with a search for lower electronic states, in the DFT code (232 atoms): 763 s on 16 vCPUs (AMD EPYC).", "r²SCAN relaxation, 4 runs (232 atoms): 15 to 28 s each on one H200.", "r²SCAN relaxation, 3 runs (232 atoms): 432 to 796 s each on 16 vCPUs (AMD EPYC, Intel Xeon)."]}